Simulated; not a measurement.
{"material": "amorphous P₀.₉Ta₀.₁O₂.₅ on InP", "family": "amorphous insulators on silicon, germanium and other cubic channels", "design": {"channel": "InP", "host": "P", "guest": "Ta", "share": 0.1, "nitrogen": 0}, "what": "one cell of amorphous P₀.₉Ta₀.₁O₂.₅", "formula": "Ta3O75P27", "method": "Quenched from the melt with the learned potential PET-MAD, which also gave the vibrations, and relaxed with its cell in r²SCAN (our DFT code). The gap with vibrations is from one snapshot, so its difference from the gap at rest is noisy. A gap is at Γ. It passes over one filled level for every 20 anions, and up to as many empty ones that are spread over fewer than ten atoms. The optical permittivity is from r²SCAN in VASP.", "check_against_measurements": {"summary": "This method failed its check, against internal photoemission from one group on 12 channels and photoemission from seven groups on silicon. Between channels, a change in the insulator's conduction edge over the channel's valence edge was 0.68 eV off (root mean square), where 0.5 was allowed and predicting no change gives 0.70. A change of insulator was 0.69 eV off for electrons, against 0.64, and 0.87 for holes, against 0.92. Without silica, both were about twice as far off as predicting no change. Against internal photoemission, the conduction edges of insulators other than silica lay 0.5 eV too low on silicon, on average, and 0.5 eV too high on germanium. Barriers for holes were 0.7 eV too high on average, and Al₂O₃'s and HfO₂'s on silicon 0.9 to 2.3 eV too high. Nine of the alloy channels weren't compared, SiGe among them. The channel's gap, which the barrier for electrons subtracts, is unchecked, as are the density, the permittivity and the bonds.", "properties": {}}, "caveats": ["By our own rule, a cell is partly crystallised if its cations' strongest Bragg peak is over half a perfect crystal's. Glassy ones have 0.15 to 0.4 of it, and some lie between.", "The hybrid's gaps of these glasses can miss those of real films by about 2 eV either way. Silica's is 9.9 eV against a measured 8.9 (Afanas'ev and Stesmans, 2000)."], "quench_ps": 14.1, "partly_crystallised": false, "density_g_cm3": 2.374, "optical_permittivity_zz": 2.107, "gap_ev": {"r2scan": 3.797, "hse06": 4.993, "dielectric_dependent_pbe0": 7.993, "dielectric_dependent_pbe0_with_vibrations": 7.922}, "cations": {"P": {"anions_around": 4.0, "median_bond_angstrom": 1.566}, "Ta": {"anions_around": 6.0, "median_bond_angstrom": 1.987}}, "largest_force_left_ev_angstrom": 0.07, "structure_from_learned_potential": {"lattice_angstrom": [[12.676, 0.0, 0.0], [0.0, 12.676, 0.0], [0.0, 0.0, 12.676]], "sites_fractional": [["O", 0.1276, 0.9933, 0.7429], ["O", 0.6388, 0.348, 0.6408], ["O", 0.8818, 0.0667, 0.9687], ["O", 0.1182, 0.9862, 0.1289], ["O", 0.7466, 0.2051, 0.7288], ["O", 0.0813, 0.8042, 0.0475], ["O", 0.5973, 0.2014, 0.8545], ["O", 0.8008, 0.442, 0.463], ["P", 0.6193, 0.21, 0.3513], ["O", 0.3242, 0.3419, 0.7323], ["P", 0.7551, 0.3218, 0.6644], ["O", 0.3759, 0.0705, 0.6905], ["O", 0.9876, 0.718, 0.5491], ["Ta", 0.7921, 0.5825, 0.4083], ["O", 0.5143, 0.213, 0.0404], ["O", 0.7979, 0.2704, 0.5571], ["P", 0.6457, 0.146, 0.7549], ["O", 0.8324, 0.9439, 0.308], ["O", 0.6244, 0.5494, 0.6365], ["O", 0.505, 0.9692, 0.5327], ["P", 0.1924, 0.2749, 0.345], ["P", 0.5483, 0.5761, 0.3257], ["P", 0.1743, 0.721, 0.294], ["O", 0.2439, 0.1229, 0.0484], ["O", 0.679, 0.3064, 0.4052], ["O", 0.6441, 0.8552, 0.8891], ["P", 0.1382, 0.0809, 0.0451], ["O", 0.2188, 0.8677, 0.6118], ["O", 0.7263, 0.5369, 0.0654], ["O", 0.7732, 0.9115, 0.1189], ["P", 0.8716, 0.7482, 0.5903], ["O", 0.8256, 0.3926, 0.7179], ["O", 0.3359, 0.0848, 0.471], ["O", 0.8633, 0.2391, 0.0836], ["O", 0.5765, 0.0369, 0.9614], ["O", 0.0419, 0.1518, 0.0572], ["P", 0.2628, 0.4266, 0.426], ["O", 0.506, 0.4607, 0.3274], ["O", 0.6285, 0.5884, 0.4116], ["P", 0.6021, 0.9573, 0.8676], ["O", 0.6733, 0.0305, 0.7908], ["O", 0.4196, 0.126, 0.8804], ["O", 0.5969, 0.5926, 0.2137], ["O", 0.8628, 0.7676, 0.7017], ["P", 0.212, 0.0729, 0.4538], ["P", 0.3857, 0.7263, 0.4095], ["P", 0.5178, 0.3784, 0.2264], ["O", 0.2967, 0.5268, 0.3837], ["O", 0.963, 0.8744, 0.1848], ["O", 0.8367, 0.8445, 0.5153], ["Ta", 0.7489, 0.8558, 0.397], ["O", 0.1898, 0.6614, 0.9536], ["P", 0.5446, 0.8887, 0.4536], ["P", 0.1295, 0.9411, 0.6152], ["O", 0.4446, 0.8385, 0.3987], ["O", 0.6354, 0.4017, 0.1898], ["O", 0.9417, 0.6081, 0.3915], ["O", 0.9049, 0.0628, 0.1698], ["O", 0.4631, 0.4381, 0.6106], ["O", 0.0987, 0.7294, 0.3924], ["O", 0.5452, 0.4367, 0.7957], ["O", 0.5701, 0.1384, 0.6648], ["P", 0.6939, 0.5139, 0.1712], ["P", 0.1716, 0.9552, 0.8458], ["O", 0.019, 0.9262, 0.5878], ["O", 0.1681, 0.0568, 0.5672], ["O", 0.2957, 0.9812, 0.8495], ["O", 0.6225, 0.809, 0.4983], ["O", 0.1769, 0.1926, 0.438], ["O", 0.2877, 0.753, 0.3387], ["P", 0.1954, 0.7717, 0.9797], ["O", 0.1174, 0.0196, 0.9328], ["O", 0.1601, 0.8381, 0.8653], ["O", 0.1465, 0.381, 0.3991], ["O", 0.166, 0.6307, 0.2255], ["O", 0.1628, 0.241, 0.2408], ["O", 0.8806, 0.2758, 0.3744], ["O", 0.3774, 0.6868, 0.5154], ["P", 0.5258, 0.1517, 0.9466], ["O", 0.1035, 0.5599, 0.5039], ["O", 0.2758, 0.8389, 0.0295], ["P", 0.037, 0.6431, 0.4631], ["O", 0.5509, 0.163, 0.4434], ["P", 0.393, 0.0353, 0.8009], ["O", 0.8045, 0.6558, 0.5393], ["O", 0.5291, 0.2702, 0.2861], ["O", 0.4062, 0.2572, 0.5732], ["O", 0.4584, 0.6584, 0.3279], ["O", 0.147, 0.8315, 0.2374], ["P", 0.0774, 0.8732, 0.1459], ["P", 0.9072, 0.1363, 0.0577], ["Ta", 0.455, 0.1203, 0.5514], ["P", 0.3672, 0.3634, 0.629], ["O", 0.7718, 0.5222, 0.2649], ["P", 0.8007, 0.3204, 0.4419], ["O", 0.4874, 0.9554, 0.8071], ["O", 0.6835, 0.1368, 0.2924], ["O", 0.4319, 0.3893, 0.1533], ["O", 0.7634, 0.7281, 0.3379], ["O", 0.614, 0.9385, 0.366], ["P", 0.8561, 0.9524, 0.1858], ["O", 0.3107, 0.3216, 0.3675], ["P", 0.57, 0.4613, 0.6863], ["O", 0.1852, 0.9989, 0.371], ["O", 0.2808, 0.4066, 0.5469]]}, "structure_after_r2scan": {"lattice_angstrom": [[11.793, 0.023, -0.442], [0.023, 13.58, 0.253], [-0.442, 0.253, 11.285]], "sites_fractional": [["O", 0.0841, 0.9597, 0.6747], ["O", 0.6816, 0.3311, 0.6852], ["O", 0.8592, 0.964, 0.9354], ["O", 0.092, 0.9492, 0.108], ["O", 0.7758, 0.1689, 0.7415], ["O", 0.0852, 0.7785, 0.0198], ["O", 0.5886, 0.1623, 0.8342], ["O", 0.8106, 0.4325, 0.5234], ["P", 0.6256, 0.255, 0.3102], ["O", 0.3899, 0.3065, 0.7854], ["P", 0.8037, 0.2822, 0.6941], ["O", 0.3774, 0.0924, 0.6606], ["O", 0.0058, 0.7269, 0.6085], ["Ta", 0.7647, 0.5731, 0.5137], ["O", 0.5301, 0.1685, 0.0539], ["O", 0.8215, 0.2558, 0.561], ["P", 0.6596, 0.1187, 0.7375], ["O", 0.8388, 0.8874, 0.3161], ["O", 0.6848, 0.5175, 0.6519], ["O", 0.4816, 0.0093, 0.4671], ["P", 0.1565, 0.3396, 0.3487], ["P", 0.5317, 0.5939, 0.3319], ["P", 0.1562, 0.7067, 0.3179], ["O", 0.2077, 0.0928, 0.0239], ["O", 0.6845, 0.3296, 0.4018], ["O", 0.6335, 0.8354, 0.8645], ["P", 0.1012, 0.0413, 0.0145], ["O", 0.2566, 0.9249, 0.5606], ["O", 0.7946, 0.6189, 0.13], ["O", 0.7187, 0.8573, 0.1243], ["P", 0.8907, 0.7537, 0.6684], ["O", 0.8964, 0.3249, 0.7639], ["O", 0.3054, 0.1427, 0.428], ["O", 0.7763, 0.132, 0.9918], ["O", 0.5826, 0.0039, 0.958], ["O", 0.9886, 0.0975, 0.0205], ["P", 0.2704, 0.4443, 0.4707], ["O", 0.4865, 0.4955, 0.2808], ["O", 0.5922, 0.5762, 0.4527], ["P", 0.5985, 0.936, 0.849], ["O", 0.6759, 0.0064, 0.7682], ["O", 0.4074, 0.093, 0.8856], ["O", 0.6093, 0.6362, 0.2362], ["O", 0.9126, 0.7816, 0.79], ["P", 0.1717, 0.1325, 0.4018], ["P", 0.3896, 0.736, 0.4386], ["P", 0.5329, 0.4353, 0.1686], ["O", 0.3282, 0.5353, 0.4448], ["O", 0.9336, 0.829, 0.1441], ["O", 0.8423, 0.8429, 0.5805], ["Ta", 0.7473, 0.8425, 0.4391], ["O", 0.2351, 0.6693, 0.9346], ["P", 0.5317, 0.9112, 0.4386], ["P", 0.137, 0.9558, 0.5371], ["O", 0.4284, 0.8446, 0.397], ["O", 0.6593, 0.4726, 0.164], ["O", 0.9293, 0.5871, 0.4931], ["O", 0.8599, 0.0047, 0.15], ["O", 0.5045, 0.428, 0.6564], ["O", 0.0559, 0.7059, 0.401], ["O", 0.6316, 0.4421, 0.8532], ["O", 0.5992, 0.1316, 0.6167], ["P", 0.7236, 0.5704, 0.2122], ["P", 0.1458, 0.935, 0.7949], ["O", 0.0493, 0.9109, 0.4596], ["O", 0.1324, 0.0775, 0.5164], ["O", 0.2666, 0.9853, 0.7989], ["O", 0.6091, 0.8635, 0.5408], ["O", 0.1312, 0.2417, 0.4254], ["O", 0.2601, 0.745, 0.4014], ["P", 0.2133, 0.7714, 0.9555], ["O", 0.0813, 0.9857, 0.8881], ["O", 0.1611, 0.8255, 0.8204], ["O", 0.1359, 0.4264, 0.4408], ["O", 0.175, 0.6228, 0.2477], ["O", 0.1138, 0.3457, 0.2262], ["O", 0.901, 0.3239, 0.37], ["O", 0.4286, 0.7066, 0.5586], ["P", 0.5318, 0.1139, 0.9487], ["O", 0.1416, 0.5894, 0.5682], ["O", 0.2828, 0.8492, 0.011], ["P", 0.0392, 0.6428, 0.5245], ["O", 0.5333, 0.2027, 0.3845], ["P", 0.38, 0.0321, 0.7732], ["O", 0.809, 0.6664, 0.6399], ["O", 0.5463, 0.3279, 0.2274], ["O", 0.4363, 0.2724, 0.5745], ["O", 0.4372, 0.6739, 0.3321], ["O", 0.1297, 0.8082, 0.241], ["P", 0.0595, 0.8401, 0.1236], ["P", 0.8571, 0.05, 0.0102], ["Ta", 0.4504, 0.1474, 0.5069], ["P", 0.4073, 0.3486, 0.6687], ["O", 0.7684, 0.5388, 0.3384], ["P", 0.8159, 0.3388, 0.4529], ["O", 0.4733, 0.9498, 0.7753], ["O", 0.7013, 0.1886, 0.2578], ["O", 0.4565, 0.4436, 0.0637], ["O", 0.7404, 0.7132, 0.424], ["O", 0.6144, 0.9174, 0.3406], ["P", 0.8241, 0.8959, 0.1765], ["O", 0.2933, 0.3561, 0.3819], ["P", 0.6292, 0.4374, 0.7258], ["O", 0.1387, 0.0926, 0.2876], ["O", 0.2972, 0.4012, 0.6026]]}, "run_times": ["r²SCAN and HSE06 on the channel's crystal in our DFT code (8 atoms): 28 s on 16 vCPUs (AMD EPYC).", "melt, quench and vibrations of the glass with PET-MAD, 6 runs (105 atoms): 2,203 to 3,036 s each on 4 vCPUs (AMD EPYC).", "r²SCAN relaxation of the glass in our DFT code, 6 runs (105 atoms): 554 to 1,867 s each on 16 vCPUs (AMD EPYC, Intel Xeon).", "levels of the glass in our DFT code, once with HSE06 and twice with dielectric-dependent PBE0, 6 runs (105 atoms): 266 to 428 s each on 16 vCPUs (AMD EPYC).", "melt and quench of the insulator on the channel with PET-MAD, 10 runs (247 atoms): 791 to 1,487 s each on 16 vCPUs (AMD EPYC, Intel Xeon).", "r²SCAN relaxation of the stack in our DFT code, 10 runs (247 atoms): 328 to 906 s each on 16 vCPUs (AMD EPYC, Intel Xeon)."]}